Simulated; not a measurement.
{"formula": "CsMgAsO4·6H2O", "space_group": "F-43m", "property": "elastic stiffness", "method": {"name": "r²SCAN, from the stresses under strains of about 1% with the atoms relaxed, at 0 K", "program": "dft", "known_error": "In our tests of r²SCAN on semiconductors and insulators without moments, the bulk modulus was typically 6% from the measured one (167 crystals), and the shear modulus 4%, mostly too high (57)."}, "notes": ["The constants are the independent ones, in Voigt's notation.", "The remaining notes are on the crystal's structure and ground state.", "The gap in r²SCAN is typically 20 to 30% too narrow, by our tests."], "caution": "Some of these results are doubtful; see the notes after them.", "values": {"bulk_modulus_GPa": null, "shear_modulus_GPa": null, "young_modulus_GPa": null, "poisson_ratio": null, "elastically_stable": false, "elastic_constants_GPa": {"C11": 50.0, "C12": 44.5, "C44": -0.8}, "density_g_per_cm3": 2.55}, "measured": ["Measured: density 2.54 g/cm³ (291.35 K)."], "structure": {"cell": {"a": 10.169}, "sites": [["Cs", "4a", 0, 0, 0], ["Mg", "4c", 0.25, 0.25, 0.25], ["H", "48h", 0.1938, 0.1938, 0.5102], ["As", "4b", 0.5, 0.5, 0.5], ["O", "16e", 0.5961, 0.5961, 0.5961], ["O", "24g", 0.0462, 0.25, 0.25]], "relaxed_in": "r²SCAN", "starting_structure": "a measured one from the Crystallography Open Database"}, "ground_state": {"method": "r²SCAN", "program": "dft", "energy_above_hull_meV_per_atom": 0, "magnetic_order": "none"}, "notes_on_the_results": {"notes": ["The crystal is mechanically unstable, and has no moduli: the strain ε₆ lowers its energy. That strain's stiffness is so near zero that a small error could reverse this."]}, "run_times": {"this_property": ["r²SCAN relaxation in a fixed cell for the elastic constants, 2 runs (25 atoms, 4×4×4 k-mesh): 20 s (7 steps) and 24 s (8 steps) on 16 vCPUs (AMD EPYC).", "r²SCAN relaxation in a fixed cell for the elastic constants (25 atoms, 4×4×4 k-mesh, 1 step): 18 s on 4 vCPUs (AMD EPYC).", "Together these used 13 vCPU-minutes."]}}